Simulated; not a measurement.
{"formula": "Rb3Sb2OCl10", "space_group": "I4/mmm", "property": "Mössbauer parameters", "of": {"nucleus": "121Sb"}, "method": {"name": "r²SCAN+rVV10", "program": "dft", "known_error": "In our tests its isomer shifts missed 16 measured ones by 0.5 mm/s on average, and its quadrupole couplings missed 83 measured ones of various elements, three of them Sb's, by 10% in the median."}, "notes": ["The parameters are for atoms at rest. Velocities are for the γ ray of 37.13 keV. The coupling is eQVzz, for the ground level's tabulated quadrupole moment Q of −543 mb (Stone, IAEA, INDC(NDS)-0833, 2021).", "The isomer shift is against InSb, from the density at the nucleus by a straight line that is fitted to the measured shifts of 16 sites. In our tests that line put InSb itself at +0.47 mm/s, and not at zero. How well it ranks similar crystals hasn't been tested.", "Spin–orbit coupling is left out, which can move the gradients at and beside Sb. In our tests it moved some heavy elements' by next to nothing, and Bi's in Bi₂Se₃ by over half."], "caution": "The crystal's structure or ground state is in some doubt; see the notes after the results.", "values": {"sites": {"Sb": {"isomer_shift_mm_per_s": 0.64, "quadrupole_coupling_mm_per_s": 2.05, "Vzz_1e21_V_per_m2": -4.67, "asymmetry": 0, "Vzz_axis": "along c (towards a neighbouring O)"}}}, "structure": {"cell": {"a": 7.147, "c": 17.942}, "sites": [["Rb", "2a", 0, 0, 0], ["Rb", "4d", 0, 0.5, 0.25], ["Sb", "4e", 0, 0, 0.3926], ["O", "2b", 0, 0, 0.5], ["Cl", "4e", 0, 0, 0.2532], ["Cl", "16m", 0.2436, 0.2436, 0.3837]], "relaxed_in": "r²SCAN+rVV10", "starting_structure": "a calculated one, made by putting other elements into a structure from the Materials Project or the Crystallography Open Database and relaxing it with the learned potential PET-OMat"}, "ground_state": {"method": "r²SCAN+rVV10", "program": "dft", "energy_above_hull_meV_per_atom": 26, "magnetic_order": "none"}, "notes_on_the_results": {"notes": ["By Löwdin's projections, Sb's valence shell holds 1.41 s and 2.01 p electrons, of which the p orbital along the axis of Vzz holds 0.63 electrons, and the two across it 0.69 each on average. These counts move charge from anions to cations, so they compare only between sites with like neighbours, and to about 0.03 electron. In our tests an imbalance of under 0.2 electron followed the gradient poorly. In a few test crystals an s electron was worth about −19 mm/s of shift, and a p electron +1.", "The remaining notes are on the crystal's structure and ground state.", "The ground state's Fermi level lies about 0.8 eV above a gap of about 1.2 eV, with 1 electron between them for every 16 atoms.", "By the formula's charges, its Sb has a partly filled s shell, so in the real crystal those ions may split into two valences and open a gap. In our tests BaBiO₃, SrBiO₃ and BiO₂ were metals with one Bi site, but had gaps in lower forms with two."]}, "run_times": {"this_property": ["r²SCAN+rVV10 single point with electric field gradients, 2 runs (16 atoms): 10 s (200 k-points) and 11 s (512 k-points) on 16 vCPUs (AMD EPYC).", "r²SCAN+rVV10 single point (16 atoms, 200 k-points): 12 s on 16 vCPUs (AMD EPYC).", "Together these used 8.8 vCPU-minutes."]}}